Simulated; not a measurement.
{"formula": "GaAs", "space_group": "F-43m", "property": "the electronic and static permittivities, Born charges and optical vibrations at Γ", "method": {"name": "the dielectric response, starting from the crystal as relaxed in HSE06+D3", "program": "our DFT code", "run_in": "HSE06+D3", "as_run": ["Our DFT code calculated the response to a field and the vibrations at Γ by perturbation theory in HSE06+D3, for the relaxed crystal."], "by_quantity": ["birefringence: HSE06+D3, of the electrons alone, at long wavelengths; in size", "refractive index: HSE06+D3, of the electrons alone, at long wavelengths"], "in_general": "Perturbation theory gives the electronic permittivity and, except in most magnets, the Born charges. Where it can't take the ground state's functional, another stands in. Harmonic vibrations give the ions' part. Against measurements, r²SCAN's electronic permittivity was typically 5% off (HSE06's 2%), at worst 31% high or 66% low, and the top frequency 3%. Across 120 crystals, r²SCAN's static permittivity was typically 4% off below 20, and 21% above. Our DFT code gives the electrons' response and force constants. A repeat uses VASP. Our own scripts take slopes where runs give only forces or Berry phases, impose symmetry and sum rules, find the modes, and apply Gonze and Lee's formulas."}, "notes": ["Our DFT code calculated the response to a field and the vibrations at Γ by perturbation theory in HSE06+D3, for the relaxed crystal."], "values": {"electronic_permittivity": 10.5, "static_permittivity": 12.2, "refractive_index": 3.24, "birefringence": 0, "lowest_optical_vibration_at_Γ_in_cm⁻¹": 280, "highest_vibration_at_Γ_without_the_longitudinal_shift_in_cm⁻¹": 280, "highest_vibration_at_Γ_with_the_longitudinal_shift_in_cm⁻¹": 303}, "structure": {"cell": {"a": 5.611}, "sites": [["Ga", "4a", 0, 0, 0], ["As", "4c", 0.25, 0.25, 0.25]], "relaxed_in": "HSE06+D3", "starting_structure": "a measured one from the Crystallography Open Database"}, "notes_on_the_results": {"notes": ["Electronic permittivity ε∞, with the ions held: 10.50. Well below the gap and above the vibrations, the mean gives a refractive index of 3.240.", "Born charges in e, as means over directions: Ga +2.11, As −2.11.", "Static permittivity, with the ions free and the cell held: 12.2. The ions' part comes from the vibration at 280 cm⁻¹, whose kinetic energy is 52% Ga and 48% As.", "Optical vibrations at Γ, without the longitudinal shift, in cm⁻¹: 280* (×3). Those marked * are infrared-active. With the field that a long polar wave brings, the highest frequency in any direction is 303 cm⁻¹."]}, "run_times": {"this_calculation": ["Our DFT code, HSE06+D3 DFPT Γ-point phonons with their ground state (2 atoms, 8×8×8 k-mesh): 60 s on 16 vCPUs (Intel Xeon).", "Our DFT code, HSE06 single point (2 atoms, 6×6×6 k-mesh): 4 s on 16 vCPUs (Intel Xeon).", "Our DFT code, HSE06 DFPT permittivity and Born charges with their ground state (2 atoms, 6×6×6 k-mesh, 8×8×8 non-uniform k-mesh for the field's response in a reduced basis, 3×3×3 k-mesh for the exact exchange in that response): 35 s on 16 vCPUs (Intel Xeon).", "Together these used 26 vCPU-minutes."]}}